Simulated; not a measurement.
{"title": "The residual resistivity of Al (fcc) with F on sites of Al, 2.9 for each 100 of all its sites", "composition, at.%": {"Al": 97.1, "F": 2.9}, "the perfect crystal": "Al (fcc), Fm-3m (225)", "series": ["The residual resistivity of Al (fcc) with F on sites of Al", "The residual resistivity of Al (fcc) with defects, about 3 for each 100 of all the crystal's sites", "The residual resistivity of metals with F on sites of the host, about 3 for each 100 of all the crystal's sites"], "method": "The Kubo–Greenwood formula, summed by our own script on the levels and velocities of plane-wave PAW DFT in VASP 6.6.1, in r²SCAN, PBEsol and LDA, all on structures that PBEsol relaxed at 520 eV on 2×2×2 k-points. Each method has one self-consistent run on each cell, on 8 other inequivalent k-points, at 400 eV, with a Gaussian smearing of 0.1 eV and the PBE PAW datasets F and Al. The runs have no spin, and no moments were tried. A periodic cell conducts perfectly by itself, so each one's conductivity, as a mean over directions, was summed with an added scattering rate η of 0.1 to 0.5 eV (a Lorentzian's half width), and fitted to 1/(ρ + aη) + cη. The result is the cells' mean ρ, and the extrapolation is our own. The atoms are at rest, so it leaves out phonons, as well as grain boundaries, surfaces, spin–orbit coupling and localisation beyond the cell.", "structures found by": "Three supercells of different shapes each had 208 Al sites. In each, 6 random Al atoms were replaced by F. Each cell was shaken and relaxed on the learned potential PET-MAD, and PBEsol then relaxed its atoms and its cell. The disorder is frozen in, and wasn't annealed. We didn't calculate whether the crystal would hold so much, or would hold it in this form, so a real film may instead have other defects, clusters or a second phase.", "our tests": "We compared about 680 of our results with about 3 defects for each 100 sites, in PBEsol, with the dilute limit by another method and program, which they needn't match exactly. In hosts with ample carriers, about 530 defects with no spin gave a median of 0.99 times that limit, with four fifths between 0.78 and 1.22 times, and all between 0.3 and 2.5. Another 70 weak scatterers, whose limit is under 5 µΩ·cm, gave 0.8 to 2.3 times, and 34 that were run with spin 0.2 to 1.9. In semimetals and other hosts with few carriers, 46 gave 0.1 to 3.3 times. That leaves out the cases that we call unresolved and ten whose guests lay in another place, and no larger amount was compared. The functionals share these errors, so their spread is no bound on them.", "lab check": "This method narrowly passed its lab check on crystals. r²SCAN (or PBEsol, for three with moments) was off by a factor of 1.32 on average, where our limit for passing is 1.35, against the measured residual resistivities of 21 crystals with 2 to 26% of vacancies or solutes. It gave 0.6 to 1.3 times the measured value, but 3.5 times for one nitride whose perfect crystal is unstable. It put in the right order all ten pairs that differ only in amount, and whose measured values differ by over 20%. None had interstitials or exchanged atoms, and none was of NiAl, TiN, Ru, Mo, Rh or Ir.", "doubts": ["Some of these results are doubtful; see the notes after them."], "results": {"r²SCAN": {"the residual resistivity, in µΩ·cm": 9.4, "the same from each cell alone, µΩ·cm": [9.6, 9.5, 9.2], "the same from η of 0.2 to 0.6 eV, µΩ·cm": 10.1, "the same for the perfect crystal, which should give zero, µΩ·cm": 0.0, "states at the Fermi level, per eV and atom": 0.36, "the perfect crystal's states there": 0.41}, "PBEsol": {"the residual resistivity, in µΩ·cm": 8.8, "the same from each cell alone, µΩ·cm": [9.2, 8.6, 8.6], "the same from η of 0.2 to 0.6 eV, µΩ·cm": 9.3, "the same for the perfect crystal, which should give zero, µΩ·cm": 0.1, "states at the Fermi level, per eV and atom": 0.4, "the perfect crystal's states there": 0.43}, "LDA": {"the residual resistivity, in µΩ·cm": 8.6, "the same from each cell alone, µΩ·cm": [9.0, 8.4, 8.5], "the same from η of 0.2 to 0.6 eV, µΩ·cm": 9.1, "the same for the perfect crystal, which should give zero, µΩ·cm": 0.1, "states at the Fermi level, per eV and atom": 0.4, "the perfect crystal's states there": 0.42}}, "the methods' range, as % of their mean": 9, "the resistivity over the number of defects for each 100 of all the sites, µΩ·cm": {"r²SCAN": 3.3, "PBEsol": 3.1, "LDA": 3.0}, "each element's rough share of the states at the Fermi level within the atoms' spheres, in r²SCAN, %": {"Al": 98, "F": 2}, "the relaxed cells, in PBEsol": {"density, g/cm³": 2.73, "the perfect crystal's density, g/cm³": 2.76, "swelling over the perfect crystal with as many sites, % by volume (unsure by 0.5 points or more)": 0.4, "the largest principal strain of any cell against the perfect crystal, at equal volumes, % (unsure by up to 2 points)": 0.7, "rms move of the atoms from their sites, Å": 0.27, "shortest and typical distance from an atom of the first element to the nearest of the second, Å": {"F–F": [2.34, 4.55], "F–Al": [1.83, 1.96], "Al–Al": [2.69, 2.8]}}, "the first cell": {"vectors, Å": [[4.059, -10.027, 10.098], [3.988, -8.036, -12.103], [14.06, 6.006, 0.048]], "atoms, Å": [["F", 16.96, -0.89, -3.1], ["F", 7.3, 1.19, -1.05], ["F", 4.83, -1.14, -2.96], ["F", 15.23, -5.16, -9.16], ["F", 3.07, -1.04, -1.2], ["F", 3.18, -1.08, 1.18], ["Al", 18.12, -4.04, -10.07], ["Al", 18.09, -6.04, -8.05], ["Al", 18.08, -8.04, -6.0], ["Al", 16.07, -12.05, -4.01], ["Al", 18.09, -10.04, -4.0], ["Al", 20.09, -8.04, -3.98], ["Al", 16.06, -14.05, -2.02], ["Al", 18.09, -12.02, -2.01], ["Al", 20.12, -10.06, -1.97], ["Al", 12.07, -6.03, -10.06], ["Al", 14.0, -3.97, -10.17], ["Al", 16.08, -2.03, -10.05], ["Al", 10.0, -10.02, -8.12], ["Al", 12.02, -8.08, -8.04], ["Al", 14.01, -6.16, -7.97], ["Al", 16.2, -3.95, -7.96], ["Al", 10.05, -12.05, -6.05], ["Al", 12.04, -10.07, -6.03], ["Al", 14.06, -8.09, -5.98], ["Al", 16.08, -6.03, -6.01], ["Al", 18.15, -4.04, -6.02], ["Al", 10.05, -14.05, -4.03], ["Al", 12.06, -12.06, -4.0], ["Al", 14.07, -10.06, -3.99], ["Al", 16.07, -8.04, -3.99], ["Al", 18.08, -6.03, -3.99], ["Al", 10.08, -16.05, -1.99], ["Al", 12.03, -14.0, -1.97], ["Al", 14.07, -12.03, -1.98], ["Al", 16.08, -10.03, -1.98], ["Al", 18.09, -8.04, -1.97], ["Al", 16.08, -12.03, 0.02], ["Al", 18.11, -10.05, 0.05], ["Al", 20.1, -8.04, 0.05], ["Al", 6.03, -7.97, -10.04], ["Al", 8.0, -6.0, -10.07], ["Al", 10.03, -3.98, -10.03], ["Al", 6.08, -10.04, -8.08], ["Al", 8.06, -8.04, -8.08], ["Al", 10.06, -6.01, -8.04], ["Al", 12.09, -4.04, -8.07], ["Al", 14.08, -2.05, -8.06], ["Al", 16.06, -0.02, -8.02], ["Al", 6.03, -12.05, -6.06], ["Al", 8.05, -10.05, -6.05], ["Al", 10.04, -8.05, -6.03], ["Al", 12.04, -6.04, -6.0], ["Al", 14.09, -4.06, -6.04], ["Al", 16.09, -1.98, -5.98], ["Al", 8.05, -12.05, -4.02], ["Al", 10.04, -10.04, -4.01], ["Al", 12.06, -8.06, -3.99], ["Al", 14.07, -6.03, -3.99], ["Al", 16.08, -4.02, -3.99], ["Al", 8.06, -14.06, -2.01], ["Al", 10.04, -12.02, -1.99], ["Al", 12.06, -10.05, -1.98], ["Al", 14.07, -8.05, -1.97], ["Al", 16.07, -6.03, -1.97], ["Al", 18.06, -4.0, -1.98], ["Al", 8.05, -16.05, 0.01], ["Al", 10.05, -14.03, 0.04], ["Al", 12.07, -12.02, 0.05], ["Al", 14.08, -10.03, 0.05], ["Al", 16.09, -8.05, 0.05], ["Al", 18.08, -6.03, 0.05], ["Al", 14.11, -12.03, 2.07], ["Al", 16.12, -10.05, 2.09], ["Al", 18.1, -8.04, 2.08], ["Al", 4.06, -7.99, -8.07], ["Al", 6.01, -6.01, -8.03], ["Al", 8.03, -4.02, -8.05], ["Al", 6.09, -8.03, -6.06], ["Al", 8.05, -6.04, -6.05], ["Al", 10.06, -4.02, -6.04], ["Al", 12.07, -2.04, -6.03], ["Al", 14.09, -0.04, -5.98], ["Al", 6.06, -10.06, -4.03], ["Al", 8.04, -8.02, -4.01], ["Al", 10.06, -6.03, -4.01], ["Al", 12.07, -4.01, -4.0], ["Al", 14.06, -2.01, -3.99], ["Al", 6.03, -12.04, -2.0], ["Al", 8.03, -10.02, -1.99], ["Al", 10.05, -8.04, -1.98], ["Al", 12.05, -6.05, -1.98], ["Al", 14.03, -4.06, -1.96], ["Al", 15.95, -2.09, -1.91], ["Al", 8.03, -12.04, 0.02], ["Al", 10.05, -10.04, 0.04], ["Al", 12.06, -8.04, 0.05], ["Al", 14.07, -6.05, 0.06], ["Al", 16.06, -4.05, 0.07], ["Al", 8.05, -14.04, 2.03], ["Al", 10.07, -12.05, 2.05], ["Al", 12.07, -10.04, 2.07], ["Al", 14.08, -8.05, 2.08], ["Al", 16.08, -6.05, 2.07], ["Al", 18.06, -4.02, 2.05], ["Al", 14.09, -10.05, 4.09], ["Al", 16.09, -8.05, 4.12], ["Al", 18.09, -6.04, 4.09], ["Al", 4.0, -6.0, -6.03], ["Al", 6.04, -4.05, -6.07], ["Al", 8.05, -2.02, -6.02], ["Al", 4.11, -8.09, -4.14], ["Al", 6.03, -6.02, -4.02], ["Al", 8.09, -4.05, -4.03], ["Al", 10.05, -2.02, -4.0], ["Al", 12.05, -0.02, -4.0], ["Al", 14.09, 1.93, -3.99], ["Al", 6.0, -7.99, -2.02], ["Al", 8.04, -6.01, -2.0], ["Al", 10.06, -4.01, -1.99], ["Al", 12.05, -2.0, -1.96], ["Al", 14.07, -0.01, -1.99], ["Al", 6.01, -10.01, -0.01], ["Al", 8.04, -8.03, 0.03], ["Al", 10.06, -6.04, 0.04], ["Al", 12.08, -4.06, 0.06], ["Al", 14.03, -2.02, 0.08], ["Al", 16.08, -0.01, 0.04], ["Al", 6.03, -12.05, 2.03], ["Al", 8.04, -10.04, 2.03], ["Al", 10.05, -8.03, 2.06], ["Al", 12.07, -6.06, 2.08], ["Al", 14.07, -4.05, 2.08], ["Al", 16.06, -2.01, 2.06], ["Al", 8.05, -12.05, 4.03], ["Al", 10.04, -10.06, 4.07], ["Al", 12.05, -8.07, 4.1], ["Al", 14.08, -6.05, 4.1], ["Al", 16.08, -4.04, 4.08], ["Al", 14.03, -8.07, 6.15], ["Al", 16.11, -6.06, 6.12], ["Al", 18.06, -4.01, 6.09], ["Al", 16.06, 1.93, -5.98], ["Al", 3.99, -4.02, -4.02], ["Al", 6.07, -2.17, -4.1], ["Al", 7.98, -0.03, -3.97], ["Al", 4.09, -5.88, -1.93], ["Al", 6.08, -3.98, -2.0], ["Al", 8.04, -1.99, -1.99], ["Al", 10.07, 0.0, -1.97], ["Al", 12.07, 1.99, -1.98], ["Al", 14.07, 4.0, -1.97], ["Al", 3.99, -8.0, -0.03], ["Al", 6.08, -6.0, 0.03], ["Al", 8.08, -3.99, 0.03], ["Al", 10.13, -2.06, 0.06], ["Al", 12.1, 0.02, 0.08], ["Al", 14.04, 2.0, 0.09], ["Al", 6.03, -8.01, 2.0], ["Al", 8.05, -5.99, 2.04], ["Al", 10.07, -4.04, 2.08], ["Al", 12.1, -2.05, 2.1], ["Al", 14.04, 0.03, 2.08], ["Al", 5.98, -10.01, 3.97], ["Al", 8.03, -7.99, 4.02], ["Al", 10.06, -6.04, 4.09], ["Al", 12.08, -4.06, 4.11], ["Al", 14.09, -2.03, 4.09], ["Al", 16.09, -0.02, 4.07], ["Al", 6.01, -12.04, 6.01], ["Al", 7.9, -9.95, 5.93], ["Al", 10.05, -8.07, 6.1], ["Al", 12.06, -6.1, 6.16], ["Al", 14.08, -4.05, 6.11], ["Al", 16.09, -2.02, 6.1], ["Al", 14.05, -6.09, 8.12], ["Al", 16.09, -4.05, 8.13], ["Al", 2.01, -4.02, -2.04], ["Al", 6.01, 0.02, -1.95], ["Al", 4.11, -3.98, 0.04], ["Al", 6.1, -1.95, 0.04], ["Al", 8.25, -0.05, 0.13], ["Al", 10.12, 2.01, 0.04], ["Al", 12.08, 4.0, 0.04], ["Al", 4.04, -6.0, 2.01], ["Al", 6.04, -3.95, 2.04], ["Al", 8.1, -2.02, 2.06], ["Al", 10.16, -0.03, 2.11], ["Al", 4.0, -8.01, 4.01], ["Al", 6.03, -5.99, 4.02], ["Al", 8.06, -4.02, 4.07], ["Al", 10.08, -2.05, 4.1], ["Al", 12.1, -0.02, 4.09], ["Al", 5.99, -7.95, 6.01], ["Al", 8.06, -6.04, 6.09], ["Al", 10.07, -4.04, 6.1], ["Al", 12.09, -2.02, 6.09], ["Al", 6.01, -9.93, 7.99], ["Al", 8.1, -8.04, 8.14], ["Al", 10.08, -6.02, 8.11], ["Al", 2.16, -2.1, 0.0], ["Al", 5.94, 2.1, 0.1], ["Al", 2.06, -4.03, 2.02], ["Al", 6.06, 0.04, 2.0], ["Al", 4.05, -3.96, 3.99], ["Al", 4.02, -5.98, 6.03], ["Al", 4.02, -8.0, 8.06], ["Al", 0.04, -0.02, -0.01]]}, "notes_on_the_results": {"doubts": ["In the relaxation up to 6 of a cell's atoms on sites moved by over 0.6 Å, so many of its defects may have changed their form, and the name says only how they began."]}, "run_times": ["relaxations with the learned potential PET-MAD, and not DFT, 4 runs (208 atoms): 49 to 102 s each on 4 vCPUs (AMD EPYC).", "PBEsol relaxation, in VASP, 4 runs (208 atoms): 620 to 1,288 s each on 32 vCPUs (AMD EPYC, Intel Xeon).", "r²SCAN single point with optical matrix elements, in VASP, 6 runs (208 atoms): 812 to 3,873 s each on 32 vCPUs (AMD EPYC).", "PBEsol single point with optical matrix elements, in VASP, 6 runs (208 atoms): 321 to 832 s each on 32 vCPUs (AMD EPYC, Intel Xeon).", "LDA single point with optical matrix elements, in VASP, 6 runs (208 atoms): 353 to 1,061 s each on 32 vCPUs (AMD EPYC, Intel Xeon)."]}